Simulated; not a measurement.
{"fragment": "BO", "formula": "BO", "face": "CoSi(100)", "about": "Part of a survey of atoms and small clusters of C, B, Si and P, some with N or O, which a precursor or co-reactant might leave in the thermal atomic layer deposition of CoSi on itself. The slab was cut from the crystal at rev-vdW-DF2's lattice (a = 4.419 Å), and is 7.5 Å thick, with its lowest 50% of atoms held and Co and Si outermost. In rev-vdW-DF2 it had the lowest surface energy, by only 1 to 3%, of 29 endings of 6 low-index faces that aren't polar, each in its smallest cell, at chemical potentials midway between those of the film's equilibria with its two neighbouring solids. In rev-vdW-DF2's tests of this slab with Cl, CO and an adatom, a finer k-mesh than the energies' moved an energy of adsorption by up to 0.008 eV (0.5%), a wider cell (where the site was the same) by 0.005 eV (0.3%), and more held layers by 0.01 eV (0.7%), where the percentages are of those energies' mean size. The clean slab has no moment in rev-vdW-DF2, but r²SCAN+rVV10 has a magnetic state that is 20 meV an atom lower, which isn't used.", "method": "Plane-wave PAW DFT. rev-vdW-DF2 made the structures and vibrations, from starts that learned potentials proposed, and r²SCAN+rVV10, optB88-vdW and RPBE are single points on those structures. optB88-vdW is close kin to rev-vdW-DF2, so their agreement shows little, and RPBE has no dispersion, so it binds large fragments too weakly. A star marks what is adsorbed. Each fragment is alone in its cell on a clean face, where a film that grows is crowded and rough. Energies are electronic, with no zero-point energy unless they say so. The slab is Co48Si48, with its lowest 48 atoms held, in a cell of 1.17 nm² by 22.5 Å, with a dipole correction. Its k-mesh is 2×2 shifted for structures and 3×3 for energies, which are extrapolated from a Gaussian smearing of 0.2 eV. Each energy had a search for lower electronic states. rev-vdW-DF2's also tested for a magnet, and the other methods have spin only where it found one. Free molecules and solids were relaxed in rev-vdW-DF2 too, in cells and meshes of their own, and each method has one cutoff for them and the slab. Atoms count as bonded within 1.22 times the sum of their covalent radii plus 0.1 Å, and hollows of different stacking aren't told apart. Wavenumbers are with the slab held still, so by the reduced mass the stretch of a bond to one of its atoms is too low, by up to about half where that atom is much the lighter.", "search": "The learned potential PET-MAD relaxed 40 starts, which were made by docking it at random sites. It then tried 16 changes to the lowest. Another learned potential relaxed 48 more starts. DFT relaxed 5 of the proposed structures.", "known_errors": ["Against 9 binding energies of H, O and small molecules on Ru, Rh and Ir, derived from measurements, the mean absolute error was 0.33 eV (29% of the mean size) in rev-vdW-DF2, 0.49 (43%) in r²SCAN+rVV10, 0.33 (29%) in optB88-vdW and 0.29 (25%) in RPBE. In rev-vdW-DF2, all of them were too strong. RPBE's error is mostly that of NH₃ and two alkanes, which it binds too weakly or not at all. In rev-vdW-DF2, 7 differences between them of over 0.2 eV (0.61 on average) were 25% off, and 100% had the right sign. So rev-vdW-DF2 missed our pass mark (0.2 eV and 25%, with differences under 50% off and 85% right in sign). Trends between faces are barely tested. No measured case had a halogen, a precursor or a large ligand, or was on Mo or a compound.", "No measured case had B, Si, P, a bare cluster or a C–C scission, and the error in an energy of formation grows with each atom.", "A random 75 early fragments were searched again, about three times as hard and from another seed. In rev-vdW-DF2 that found a state over 0.1 eV lower (3% of a mean formation energy) in 6 of them, by at most 0.8 eV. The larger ones among them had had about 50 to 65 starts on PET-MAD, where later ones have 112."], "formation_energy_eV": {"reaction": "BH3(g) + H2O(g) → BO* + 2.5 H2(g)", "rev-vdW-DF2": -1.75, "r²SCAN+rVV10": -1.8, "optB88-vdW": -1.75, "RPBE": -1.24, "range": "0.56 eV, 34% of their mean size (0.05 eV without RPBE)", "signs": "agree"}, "in_rev-vdW-DF2": {"bonded": "B to 1 Co and 1 Si; O to 1 Si", "bonds_to_the_slab_Å": {"B1–Co(s)": [1.82], "B1–Si(s)": [2.17], "O2–Si(s)": [1.88]}, "own_bonds_Å": {"B1–O2": 1.3}, "bader_charge_e": -0.65, "bader_charges_e": {"B1": 0.94, "O2": -1.59}, "work_function_eV": {"clean": 4.79, "with_it": 4.97}, "d_band_centre_of_the_bonded_atoms_when_clean_eV": -1.05, "largest_move_of_a_slab_atom_Å": 0.18, "poses_and_their_eV_above_it_on_the_structures_mesh": [["B to 1 Co and 1 Si; O to 1 Si", 0.0], ["B to 2 Co and 1 Si; O to 1 Si", 0.03], ["B to 1 Co", 0.03], ["B to 2 Co and 1 Si", 0.19]], "structure_Å": "B1 0.00 0.00 1.53; O2 -1.14 0.48 1.94; Si(s) -1.42 0.81 0.11; Co(s) 0.91 -0.35 -0.01"}, "run_times": ["a search for a fragment's poses with the learned potential PET-MAD (98 atoms): 342 s on 16 vCPUs (Intel Xeon).", "relaxations with a learned potential, and not DFT (98 atoms): 8 s on one shared H100.", "rev-vdW-DF2 relaxation of a slab, 6 runs (96 to 98 atoms): 26 to 185 s each on 16 vCPUs (AMD EPYC, Intel Xeon).", "rev-vdW-DF2 single point on a slab, with a search for lower electronic states, 4 runs (96 to 98 atoms): 20 to 2,390 s each on 16 vCPUs (AMD EPYC, Intel Xeon).", "r²SCAN+rVV10 single point on a slab, with a search for lower electronic states, 2 runs (96 to 98 atoms): 140 to 316 s each on 16 vCPUs (AMD EPYC, Intel Xeon).", "optB88-vdW single point on a slab, with a search for lower electronic states, 2 runs (96 to 98 atoms): 38 to 94 s each on 16 vCPUs (AMD EPYC).", "RPBE single point on a slab, with a search for lower electronic states, 2 runs (96 to 98 atoms): 33 to 38 s each on 16 vCPUs (AMD EPYC).", "rev-vdW-DF2 force constants of an adsorbate by finite differences in the DFT code (98 atoms): 300 s on 16 vCPUs (Intel Xeon)."]}